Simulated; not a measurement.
{"formula": "Sr2CaLaIr", "space_group": "P4/mmm", "property": "relaxed structure and formation energy", "method": {"name": "r²SCAN", "program": "our DFT code", "known_error": "On alloys and other crystals with few anions or none in our tests, it missed measured formation enthalpies by 0.05 eV per atom and volumes by 1.5% on average. Its competing phases and elements may have used any of our builds. Put on one zero, their energies agreed within 0.13 meV per atom in nine of ten, but about one magnetic run in fifty ended in another state."}, "notes": ["A learned potential took the relaxation's first steps, and DFT finished it. No distortion of lower symmetry was looked for, except any that an order of spins or orbitals brings, so the crystal may be unstable against one.", "The values with spin–orbit coupling rest on a further run, with no atom moved. All the others leave it out. In our tests on six compounds, our DFT code and VASP differed by 0.01 eV per atom on average in the coupling's effect on the formation energy.", "The hull is built from a list of measured and predicted phases of these elements, in the same method. Most of those were relaxed by a learned potential and then loosely by DFT, which in a few left the potential's cell as it was.", "In our tests the cohesive energies of 22 transition metals missed by 0.4 eV per atom on average, and a compound carries its elements' errors in proportion.", "The states at the Fermi level are averaged over about 0.1 eV.", "Our list of phases has no other structure of this formula, so none was compared."], "structure": {"cell": {"a": 6.064, "c": 5.506}, "sites": [["Sr", "2e", 0, 0.5, 0.5], ["Ca", "1a", 0, 0, 0], ["La", "1c", 0.5, 0.5, 0], ["Ir", "1d", 0.5, 0.5, 0.5]], "relaxed_in": "r²SCAN", "before_relaxation": {"source": "a calculated one from the Alexandria database", "space_group": "P4/mmm", "cell": {"a": 6.062, "c": 5.527}, "sites": [["Sr", "2e", 0, 0.5, 0.5], ["Ca", "1a", 0, 0, 0], ["La", "1c", 0.5, 0.5, 0], ["Ir", "1d", 0.5, 0.5, 0.5]]}}, "values": {"formation_energy_eV_per_atom": -0.245, "energy_above_hull_meV_per_atom": 92, "cohesive_energy_eV_per_atom": 3.59, "band_gap_eV": 0.0, "states_at_fermi_level_per_eV_per_atom": 0.7, "unenhanced_sommerfeld_coefficient_mJ_per_K2_per_mol_of_atoms": 1.64, "density_g_per_cm3": 4.48, "volume_Å3_per_atom": 40.49, "magnetic_order": "none", "formation_energy_with_spin_orbit_eV_per_atom": -0.221, "band_gap_with_spin_orbit_eV": 0.0, "states_at_fermi_level_with_spin_orbit_per_eV_per_atom": 0.74, "dimensions_of_bonding": 3, "is_polar": false, "nearest_neighbours_Å": {"La–Ir": 2.75, "Sr–Ir": 3.03, "Sr–Ca": 4.1}, "neighbours": {"Sr": "2 Ir at 3.03 Å (180° apart), 4 Ca at 4.10 Å and 4 La at 4.10 Å", "Ca": "8 Sr at 4.10 Å and 4 La at 4.29 Å [cuboctahedron]", "La": "2 Ir at 2.75 Å (180° apart), 8 Sr at 4.10 Å and 4 Ca at 4.29 Å", "Ir": "2 La at 2.75 Å (180° apart) and 4 Sr at 3.03 Å"}, "lowest_mixture_of_other_formulas": [{"formula": "Ca3La2Ir2", "space_group": "C2/m", "share_of_atoms": 0.467, "formation_energy_eV_per_atom": -0.493, "structure_is_from": "Alexandria"}, {"formula": "Sr", "share_of_atoms": 0.24}, {"formula": "Sr6Ir", "space_group": "Pnma", "share_of_atoms": 0.187, "formation_energy_eV_per_atom": -0.158, "structure_is_from": "Alexandria"}, {"formula": "La5Ir3", "space_group": "P4/ncc", "share_of_atoms": 0.107, "formation_energy_eV_per_atom": -0.729, "structure_is_from": "the Materials Project"}], "energy_above_that_mixture_meV_per_atom": 92}, "notes_on_the_results": {"notes": ["The formation energy is relative to fcc Sr (ferromagnetic in r²SCAN, unlike the real metal; the moments lower that metal by about 8 meV per Sr atom), fcc Ca, double hcp La and fcc Ir.", "No lower state came from starting with parallel or opposed spins. The first, coarse run had moments, which died in the relaxation."]}, "run_times": {"relaxation_and_ground_state": ["The learned potential PET-MAD, first guess at the structure, which DFT may not use (5 atoms): 12 s on 4 vCPUs (AMD EPYC).", "Our DFT code, r²SCAN single point, 11 runs: from 11 s (5 atoms, 160 k-points, light settings) to 61 s (10 atoms, 80 k-points, spin-polarised, light settings) on 4 vCPUs (Intel Xeon), summing to 4.7 min.", "Our DFT code, r²SCAN relaxation, 2 runs (5 atoms, 180 k-points, spin-polarised, 6 steps): 57 to 60 s each on 4 vCPUs (Intel Xeon).", "Our DFT code, r²SCAN relaxation (5 atoms, 432 k-points, 5 steps): 21 s on 16 vCPUs (Intel Xeon).", "Our DFT code, r²SCAN single point with band energies (5 atoms, 250 k-points, bands at 125 k-points): 20 s on 4 vCPUs (Intel Xeon).", "Our DFT code, r²SCAN single point with density of states (5 atoms, 108 k-points, 864-point k-mesh for the density of states): 17 s on 4 vCPUs (Intel Xeon).", "Our DFT code, r²SCAN+SOC single point with density of states (5 atoms, 108 k-points, 864-point k-mesh for the density of states): 8 s on 16 vCPUs (AMD EPYC).", "Together these used 38 vCPU-minutes."]}}